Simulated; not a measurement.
{"formula": "ScZrFe2", "space_group": "P4/mmm", "property": "orbital make-up of the electronic states", "method": {"name": "r²SCAN, with Löwdin's projections of the states", "program": "our DFT code", "known_error": "In our tests on 61 crystals, our DFT code and VASP agreed within 0.05 eV on a centre and 1 point on a share nine times in ten, but another choice of orbitals often changes a share by 10 to 60% of itself, and typically moves a centre by 0.1 eV, or by 0.3 for an early metal's d and 0.7 for a metal's p."}, "notes": ["Our DFT code projects the states on free atoms' orbitals, made orthogonal by Löwdin's method, and our own script averages over energy, so counts and shares are approximate.", "A shell's centre is the mean energy of the middle 80% of its filled states, over all its element's atoms, and its marks are the means around their 10% and 90% points. Its count includes its share of the bonds, so a formally empty shell has one too.", "Energies are from the Fermi level, and states are counted down to −12 eV, or −17 for Sc 3d and Zr 4d. A shell may have gaps between its marks, so its centre is a mean and needn't be a level. Weight in a distant band can pull a mark far out, and the centre too.", "Densities of states are of both spins, and are converged to about 5%, except beside narrow peaks and in dips. Those at the Fermi level are averaged over about 0.1 eV, so beside a steep edge they take in its tail.", "The rest of the states lies in shells that aren't named, such as most elements' outer s, or in no orbital, as between the atoms. Most metals' empty p shells aren't projected on, so their neighbours' counts and shares take in part of that weight.", "The d shell of Sc is wide enough to take in part of the neighbours' states, so its weight in the filled states and at the Fermi level can be too high.", "The remaining notes are on the crystal's structure and ground state.", "r²SCAN puts the magnetic metals Cr, Fe and Co too low in energy beside many of their compounds, so one that has been made can seem unstable, most of all where that element is among its competing phases.", "r²SCAN can give a metal moments that are too large, or that the real one lacks, and can choose the wrong order."], "caution": "The crystal's structure or ground state is in some doubt; see the notes after the results.", "values": {"filled_shells": {"Sc 3d": {"electrons_per_atom": 1.9, "centre_eV": -1.46, "lower_mark_eV": -3.3, "upper_mark_eV": -0.2}, "Zr 4d": {"electrons_per_atom": 3.3, "centre_eV": -2.1, "lower_mark_eV": -3.8, "upper_mark_eV": -0.5}, "Fe 3d": {"electrons_per_atom": 6.8, "centre_eV": -2.16, "lower_mark_eV": -3.4, "upper_mark_eV": -0.4}}, "states_at_the_fermi_level_per_eV_per_atom": 1.13, "mean_states_per_eV_per_atom_in_ranges_from_the_fermi_level": {"−1.5 to 0 eV": 1.21, "−0.3 to 0 eV": 1.35, "0 to 0.3 eV": 1.02, "0 to 1.5 eV": 0.75}, "shares_at_the_fermi_level_percent": {"Fe 3d": 56, "Sc 3d": 15, "Zr 4d": 12, "the rest": 17}, "states_at_the_fermi_level_per_eV_per_atom_of_its_element": {"Sc 3d": 0.66, "Zr 4d": 0.55, "Fe 3d": 1.26}}, "structure": {"cell": {"a": 3.287, "c": 6.318}, "sites": [["Sc", "1a", 0, 0, 0], ["Zr", "1b", 0, 0, 0.5], ["Fe", "2h", 0.5, 0.5, 0.2678]], "relaxed_in": "r²SCAN", "starting_structure": "a calculated one from the Alexandria database"}, "ground_state": {"method": "r²SCAN", "program": "our DFT code", "energy_above_hull_meV_per_atom": 203, "magnetic_order": "ferrimagnetic", "kind_of_order_is_decided_in_this_method": false}, "notes_on_the_results": {"notes": ["Within 1.5 eV of the Fermi level the density of states, per eV and atom and averaged over about 0.1 eV, is highest (1.53) at −0.40 eV. It stays above half of that from −1.58 to +0.58 eV, which reaches beyond those 1.5 eV. Within 1.5 eV of the Fermi level it is lowest (0.41) at +1.00 eV.", "The remaining notes are on the crystal's structure and ground state.", "The magnetic order is undecided, since the lowest states are too close to rank with confidence."]}, "run_times": {"this_property": ["Our DFT code, r²SCAN single point with density of states (4 atoms, 726 k-points, 4,400-point k-mesh for the density of states, spin-polarised): 64 s on 4 vCPUs (Intel Xeon)."]}}